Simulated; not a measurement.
{"formula": "Nb5MoSb2", "space_group": "P-4m2", "property": "relaxed structure and formation energy", "method": {"name": "r²SCAN", "program": "dft", "known_error": "On compounds other than oxides and halides in our tests, it missed measured formation enthalpies by 0.06 eV per atom and volumes by 1.6% on average. Its competing phases and elements may have used any of our builds. Put on one zero, their energies agreed within 0.13 meV per atom in nine of ten, but about one magnetic run in fifty ended in another state."}, "notes": ["A learned potential took the relaxation's first steps, and DFT finished it. No distortion of lower symmetry was looked for, except any that an order of spins or orbitals brings, so the crystal may be unstable against one.", "The values with spin–orbit coupling rest on a further run, with no atom moved. All the others leave it out.", "The hull is built from a list of measured and predicted phases of these elements, in the same method. Most of those were relaxed by a learned potential and then loosely by DFT, which in a few left the potential's cell as it was.", "In our tests the cohesive energies of 22 transition metals missed by 0.4 eV per atom on average, and a compound carries its elements' errors in proportion.", "The states at the Fermi level are averaged over about 0.1 eV.", "A label such as Nb1 counts that element's sites, in the structure's order.", "The formation energy is relative to bcc Nb, bcc Mo and rhombohedral Sb.", "Our list of phases has no other structure of this formula, so none was compared."], "values": {"formation_energy_eV_per_atom": -0.322, "energy_above_hull_meV_per_atom": 0, "cohesive_energy_eV_per_atom": 5.68, "band_gap_eV": 0.0, "states_at_fermi_level_per_eV_per_atom": 0.38, "unenhanced_sommerfeld_coefficient_mJ_per_K2_per_mol_of_atoms": 0.89, "density_g_per_cm3": 9.26, "volume_Å3_per_atom": 18.02, "magnetic_order": "none", "formation_energy_with_spin_orbit_eV_per_atom": -0.32, "band_gap_with_spin_orbit_eV": 0.0, "states_at_fermi_level_with_spin_orbit_per_eV_per_atom": 0.38, "dimensions_of_bonding": 3, "is_polar": false, "nearest_neighbours_Å": {"Nb–Mo": 2.62, "Nb–Nb": 2.62, "Nb–Sb": 2.93}, "neighbours": {"Nb1": "2 Mo at 2.62 Å (180° apart), 4 Sb at 2.93 Å and 8 Nb at 3.21 Å", "Nb2": "8 Nb (1 at 2.62, 1 at 2.63 and 6 at 3.21 Å), 4 Sb at 2.93 Å and 2 Mo at 3.21 Å", "Mo": "10 Nb (2 at 2.62 and 8 at 3.21 Å) and 4 Sb at 2.93 Å", "Sb": "10 Nb at 2.93 Å and 2 Mo at 2.93 Å [icosahedron]"}, "lowest_mixture_of_other_formulas": [{"formula": "Nb3Sb", "space_group": "Pm-3n", "share_of_atoms": 0.695, "formation_energy_eV_per_atom": -0.364, "structure_is_from": "the Materials Project"}, {"formula": "Nb5Sb4", "space_group": "I4/m", "share_of_atoms": 0.171, "formation_energy_eV_per_atom": -0.367, "structure_is_from": "the Materials Project"}, {"formula": "NbMo15", "space_group": "Pm-3m", "share_of_atoms": 0.133, "formation_energy_eV_per_atom": -0.026, "structure_is_by_analogy": true}], "energy_above_that_mixture_meV_per_atom": -3}, "structure": {"cell": {"a": 5.245, "c": 5.24}, "sites": [["Nb", "1a", 0, 0, 0], ["Nb", "4k", 0.2497, 0.5, 0.2504], ["Mo", "1d", 0, 0, 0.5], ["Sb", "2g", 0, 0.5, 0.7498]], "relaxed_in": "r²SCAN", "before_relaxation": {"source": "a guess, made by putting other elements into another crystal's structure, and relaxing or resizing it with learned potentials", "space_group": "P-4m2", "cell": {"a": 5.26, "c": 5.232}, "sites": [["Nb", "1a", 0, 0, 0], ["Nb", "4k", 0.25, 0.5, 0.2516], ["Mo", "1d", 0, 0, 0.5], ["Sb", "2g", 0, 0.5, 0.7499]]}}, "notes_on_the_results": {"notes": ["The relaxed crystal is itself among the listed phases, one built by analogy with a form of TaNb₅Sb₂.", "No lower state came from starting with parallel spins."]}, "run_times": {"relaxation_and_ground_state": ["The learned potential PET-MAD, first guess at the structure, which DFT may not use (8 atoms): 11 s on 4 vCPUs (AMD EPYC).", "r²SCAN single point, 5 runs (8 atoms): from 11 s (250 k-points, light settings) to 23 s (588 k-points) on 4 vCPUs (AMD EPYC), summing to 84 s.", "r²SCAN relaxation (8 atoms, 250 k-points, 5 steps): 18 s on 4 vCPUs (AMD EPYC).", "r²SCAN single point with band energies (8 atoms, 320 k-points, bands at 168 k-points): 29 s on 4 vCPUs (AMD EPYC).", "r²SCAN single point with density of states (8 atoms, 128 k-points, 1,024-point k-mesh for the density of states): 21 s on 4 vCPUs (AMD EPYC).", "r²SCAN+SOC single point with density of states (8 atoms, 128 k-points, 1,024-point k-mesh for the density of states): 17 s on 16 vCPUs (AMD EPYC).", "Together these used 15 vCPU-minutes."]}}